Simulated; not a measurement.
{"formula": "Ce4CmO9", "space_group": "Imm2", "property": "band gap", "method": {"name": "HSE06, without phonons or spin–orbit coupling", "program": "dft", "known_error": "We have no test on such magnets, and in our tests on four magnetic dioxides of actinides HSE06 missed the measured gap by 0.3 eV on average."}, "notes": ["The least direct gap is taken within one spin.", "HSE06 with spin–orbit coupling isn't set up here for magnets.", "Spin–orbit coupling, which is left out, splits a partly filled f shell, and may change this gap markedly.", "Coordinates of k are in the reciprocal axes of the conventional cell.", "The remaining notes are on the crystal's structure and ground state.", "Nearly all the compounds of Cm from which the hull is built are copies of like elements' compounds, so a missing competing phase is likelier than usual.", "r²SCAN+U can choose the wrong magnetic order, or give one to a crystal that really has none."], "caution": "The crystal's structure or ground state is in some doubt; see the notes after the results.", "structure": {"cell": {"a": 3.801, "b": 19.689, "c": 5.535}, "sites": [["Ce", "4d", 0, 0.1993, 0], ["Ce", "4d", 0, 0.3924, 0.0073], ["Cm", "2a", 0, 0, 0.9491], ["O", "2b", 0, 0.5, 0.2214], ["O", "4d", 0, 0.0855, 0.2539], ["O", "4d", 0, 0.1052, 0.7462], ["O", "4d", 0, 0.2979, 0.2495], ["O", "4d", 0, 0.3028, 0.7539]], "relaxed_in": "r²SCAN+U (U = 1 eV on Ce)", "starting_structure": "a guess, made by putting other elements into another crystal's structure, with its cell estimated from like compounds, by learned potentials and a fit to DFT's volumes"}, "values": {"band_gap_eV": 0.31, "gap_type": "indirect", "valence_top_at": "zone-boundary point k = (0.5, 0, 0.5)", "conduction_bottom_at": "zone-boundary point k = (0, 1, 0)", "least_direct_gap_eV": 0.41, "least_direct_gap_at": "zone-boundary point k = (0, 1, 0)", "band_gap_with_spin_orbit_eV": null, "sizes_of_the_largest_moments_within_atomic_spheres_μB": {"Cm": 6.32, "Ce": 0.51}}, "ground_state": {"method": "r²SCAN+U", "program": "dft", "energy_above_hull_meV_per_atom": 31, "band_gap_eV": 0.0, "band_gap_with_spin_orbit_eV": 0.0, "magnetic_order": "ferromagnetic", "kind_of_order_is_decided_in_this_method": false}, "notes_on_the_results": {"notes": ["Both edges belong to the majority spin.", "The remaining notes are on the crystal's structure and ground state.", "One compound that might be among its lowest competing phases, Ce₁₆O₂₇ (from the Materials Project, space group P1, with 86 atoms in its primitive cell), went uncalculated, so the energy above the hull may be too low.", "Another structure of this formula, one built by analogy in space group I-4, lies 6 meV per atom below the crystal.", "The magnetic order is undecided, since the lowest states are too close to rank with confidence.", "An order of the f orbitals shifts atoms by up to 0.02 Å, which is averaged out in the structure that is given.", "The ground state's Fermi level lies about 0.1 eV above a gap of about 1.1 eV, with 1 electron between them for every 14 atoms.", "The crystal comes out as a metal with its U, which suits insulators: a U favours moments, and an order of charges or orbitals that would open a gap can be missed."]}, "run_times": {"this_property": ["HSE06 single point with band energies, 3 runs (14 atoms, 100 k-points, spin-polarised): from 27 min to 81 min (both of those: bands at 10 k-points) on 16 vCPUs (Intel Xeon), summing to 3.0 h.", "PBEsol+U single point, 2 runs (14 atoms, 15 k-points, spin-polarised): 35 s to 2.0 min each on 4 vCPUs (AMD EPYC).", "PBEsol+U search for the lowest filling of the orbitals (14 atoms, 15 k-points, spin-polarised, light settings): 2.0 min on 4 vCPUs (AMD EPYC).", "Together these used 49 vCPU-hours."]}}